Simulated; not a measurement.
{"formula": "C28H22Cl2N2", "space_group": "P-1", "property": "spin–orbit splittings at the band edges", "method": {"name": "r²SCAN with spin–orbit coupling", "program": "dft", "known_error": "In our tests on 11 semiconductors with no atom heavier than tellurium, r²SCAN's split-off energies were typically 5% under the measured ones (in Carrier and Wei, arXiv:cond-mat/0403409), while its gaps are usually too narrow, and its spin splittings have had only one test against measurement (Sakano et al., arXiv:1205.3005)."}, "notes": ["The bands, and so the gap, were made self-consistent with spin–orbit coupling, with no atom moved.", "The crystal has an inversion, which with time reversal keeps every level twofold, so no band's spins are split.", "Coordinates of k are in the reciprocal axes of the conventional cell."], "caution": "The crystal's structure or ground state is in some doubt; see the notes after the results.", "structure": {"cell": {"a": 4.879, "b": 8.049, "c": 13.5, "alpha": 88.99, "beta": 89.2, "gamma": 80.73}, "sites": [["C", "2i", 0.0422, 0.363, 0.163], ["C", "2i", 0.0562, 0.8849, 0.9217], ["C", "2i", 0.0453, 0.2457, 0.5801], ["C", "2i", 0.0994, 0.7698, 0.8422], ["C", "2i", 0.1331, 0.6138, 0.3884], ["C", "2i", 0.1379, 0.1433, 0.0009], ["C", "2i", 0.1886, 0.9295, 0.3186], ["C", "2i", 0.191, 0.0284, 0.9219], ["C", "2i", 0.2408, 0.3871, 0.0895], ["C", "2i", 0.2869, 0.2801, 0.0114], ["C", "2i", 0.3407, 0.633, 0.3201], ["C", "2i", 0.3712, 0.7924, 0.282], ["C", "2i", 0.3889, 0.0475, 0.8422], ["C", "2i", 0.4207, 0.1913, 0.7941], ["H", "2i", 0.0092, 0.445, 0.2263], ["H", "2i", 0.1116, 0.4895, 0.4161], ["H", "2i", 0.1553, -0.0137, 0.598], ["H", "2i", 0.1946, 0.0591, 0.2976], ["H", "2i", 0.216, 0.247, 0.5276], ["H", "2i", 0.2403, 0.7892, 0.7818], ["H", "2i", 0.2846, 0.3077, 0.8121], ["H", "2i", 0.3629, 0.4875, 0.0963], ["H", "2i", 0.4495, 0.2944, 0.9585], ["H", "2i", 0.4802, 0.5215, 0.2962], ["H", "2i", 0.4816, 0.0683, 0.1808], ["N", "2i", 0.0093, 0.0941, 0.6158], ["Cl", "2i", 0.4276, 0.7792, 0.6028]], "relaxed_in": "r²SCAN+rVV10", "starting_structure": "a measured one from the Crystallography Open Database"}, "values": {"r²SCAN_gap_without_the_coupling_eV": 1.44, "r²SCAN_gap_with_the_coupling_eV": 1.44, "valence_top_at": "zone-boundary point k = (0.5, 0.5, 0.5)", "conduction_bottom_at": "Γ", "valence_spin_splitting_meV": 0, "valence_spin_splitting_coefficient_α_eV_Å": 0, "conduction_spin_splitting_meV": 0, "conduction_spin_splitting_coefficient_α_eV_Å": 0}, "ground_state": {"method": "r²SCAN+rVV10", "program": "dft", "energy_above_hull_meV_per_atom": 204, "magnetic_order": "none"}, "notes_on_the_results": {"notes": ["Without the coupling, neither edge is a threefold level that lies clear of the other bands, so no split-off energy is given.", "The remaining notes are on the crystal's structure and ground state.", "Its volume ends 5% smaller than in the measured structure from which it began. The calculation leaves out thermal and zero-point expansion.", "In our tests on crystals of molecules, so narrow a gap in r²SCAN+rVV10 was typically 25 to 40% narrower than HSE06's, which may itself be too narrow."]}, "run_times": {"this_property": ["r²SCAN single point, 2 runs (54 atoms): 6 s (24 k-points) and 19 s (80 k-points) on 16 vCPUs (Intel Xeon).", "r²SCAN single point with band energies, 3 runs (54 atoms, 24 k-points): from 9 s (bands at 15 k-points) to 29 s (bands at 51 k-points) on 16 vCPUs, summing to 58 s.", "r²SCAN+SOC single point with band energies (54 atoms, 24 k-points, with a search for the band edges over many further k-points): 19 s on 16 vCPUs (AMD EPYC).", "Together these used 27 vCPU-minutes."]}}